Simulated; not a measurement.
{"formula": "SrAuZn2Ge", "space_group": "I4mm", "property": "optical response and colour of a metal", "method": {"name": "r²SCAN", "program": "dft", "known_error": "In our tests on 21 metals, its reflectance near 633 nm missed the measured one by 4 percentage points in the median, but by 19 to 28 in copper, TiN and AuAl₂, and in an earlier test by 38 in VN."}, "notes": ["The spectrum is that of independent particles, without local fields or spin–orbit coupling. The free electrons' damping isn't calculated, but taken as 0.1 eV. The transitions between bands are smeared by 0.1 eV, and their lifetimes, which would smooth peaks and dips, are left out.", "A reflectance is a flat surface's at normal incidence, and the colour is that of its mirror reflection in daylight. They and ε are means over polarisations. The film is free-standing and has that mean ε, and the sunlight is AM1.5G. The sphere is far smaller than the wavelength, and a value for a range is a mean over photon energy.", "r²SCAN puts the filled d bands of Au too high, so any transitions from them begin too low, in a true metal by some tenths of an eV.", "The lowest plasmon is taken as the first energy at which ε₁ rises through zero with an ε₂ under 2, or under 5 if that zero is sharp. The strongest peak of energy loss can lie far higher. Over 8 eV ε₁ often grazes zero, so the plasmon can be many eV wide, and another zero could have counted. Its energy hasn't been tested against measurement."], "structure": {"cell": {"a": 4.302, "c": 11.071}, "sites": [["Sr", "2a", 0, 0, 0], ["Au", "2a", 0, 0, 0.381], ["Zn", "4b", 0, 0.5, 0.2439], ["Ge", "2a", 0, 0, 0.6169]], "relaxed_in": "r²SCAN", "starting_structure": "a calculated one from the Open Quantum Materials Database"}, "values": {"unscreened_plasma_energy_of_free_electrons_eV": 5.42, "least_unscreened_plasma_energy_over_polarisations_eV": 4.88, "polarisation_of_plasmon_and_onset": "along c", "lowest_plasmon_eV": 12.42, "interband_onset_eV": null, "reflectance_percent": {"450 nm": 56, "550 nm": 51, "633 nm": 47, "650 nm": 47}, "permittivity_at_633_nm": {"ε1": 7.3, "ε2": 18}, "interband_ε2": {"0.5 eV": 23, "0.75 eV": 15, "1 eV": 7.9, "1.25 eV": 7.0, "1.5 eV": 10, "2 eV": 17, "3 eV": 17, "5 eV": 5.9}, "colour_CIELAB": {"L*": 77, "a*": -2, "b*": -5, "C*": 6}, "sunlight_absorbed_by_an_opaque_piece_percent": 44, "daylight_through_a_10_nm_film_percent": 22, "width_of_hyperbolic_range_eV": 0.0, "absorption_of_a_small_sphere_in_water_um2_per_um3": {"400 to 700 nm": 13, "700 to 1350 nm": 8.3}, "mean_interband_ε2_from_800_to_2500_nm": 11}, "ground_state": {"method": "r²SCAN", "program": "dft", "energy_above_hull_meV_per_atom": 0, "magnetic_order": "none"}, "notes_on_the_results": {"notes": ["The free electrons' plasma energy is 5.42 eV (4.9 across c and 6.4 along c). The plasmon is given for light polarised along c, where the crystal conducts best. That polarisation's ε₁ first rises through zero at 1.73 eV, but with an ε₂ of 12 that is too damped to count as a plasmon. The lowest zero that is sharp, or has little loss, is the plasmon at 12.42 eV.", "Up to 8 eV, the mean ε₂ of the transitions between bands has local peaks of 23 at 0.5 eV and 23 at 2.5 eV. For light polarised along c, the ε₂ of the transitions between bands is already over 1 at 0.3 eV, the lowest energy that is looked at, so no onset is given. A clear window, in which it stays under 1 just above the plasmon, is looked for only where the plasmon lies under 5 eV.", "Between 0.5 and 5 eV, a small sphere of it in water absorbs with its most prominent peak at 1.08 eV, where its cross-section for each volume is 10 μm² per μm³ and ε is −2.3 + 8.0i for the polarisation that absorbs most. By 5 eV that cross-section has risen further, to 90. The sphere's plasmon needs ε₁ near −3.5 and a small ε₂.", "From 1.14 eV to 1.73 eV, ε₁ is negative for one polarisation and positive for another, and that is the widest of several such stretches. But to count as hyperbolic it has to be larger in size than ε₂ in both, and no such range is 0.05 eV wide. Within that stretch it comes nearest at 1.42 eV, where ε is 9.6 + 10i across c and −8.1 + 8.1i along c."]}, "run_times": {"this_property": ["r²SCAN single point with independent-particle optics (5 atoms, 576 k-points, 35 empty bands): 9.4 min on 4 vCPUs (AMD EPYC)."]}}